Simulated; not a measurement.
{"film": "amorphous InGaZnO₄", "defect": "two H in an oxygen vacancy", "method": "Plane-wave PAW DFT in VASP 6.6.1, with the potentials In_d, Ga_d_GW, Zn, O and H, at 450 eV, in a periodic amorphous cell of about 72 metal atoms, made self-consistent at the one k-point (¼, ¼, ¼). Each run begins with a rough one in PBEsol, which in a charged cell gives a BRMIX warning, as it starts from neutral atoms. Every run is a single point at a structure that r²SCAN relaxed in our DFT code, in a cell that a learned potential had quenched. A defect's structure is a minimum from a search about one site. It needn't be the lowest there, nor its charge the stable one. The cell has one defect for about 100 O, and a uniform background cancels any charge. Its O are matched to the perfect film's by the least movement, which also names any vacant site, and a distance from the defect is from the nearest of that site and its H. r²SCAN and LAK are meta-GGAs, and HSE06 is a screened hybrid. A quadrupole coupling, as NMR sees it, is C_Q = eQV_zz/h, where V_zz is the largest principal value in size of the electric field gradient at the nucleus, with the atoms at rest and no spin. η is that tensor's asymmetry, from 0 to 1, and near 1 the sign of C_Q means little. Q is 2.85783 for ²H, −25.58 for ¹⁷O, 772 for ¹¹⁵In, 107 for ⁷¹Ga and 122 for ⁶⁷Zn, in mb (Pyykkö, Mol. Phys. 116, 1328, 2018), the last good to 8%. The cores are frozen, so their polarisation is left out. The atoms described are any H, any hydroxyl's O, the nearest metal to any H on metal and, where electrons are trapped, the nearby metal or pair of metals whose spheres gain most s electrons in r²SCAN. Beside an H, those must also match the metals that hold the electrons in our DFT code. If that leaves no O or no metal, the most changed one is added, which is that within 4 Å whose 1s level the defect moves most, up or down. In, Ga and Zn count as bonded to O within 2.65, 2.35 and 2.5 Å, and to H within 2.45, 2.2 and 2.25, and H to O within 1.3.", "film's_making": "The film is modelled by 8 cubic, periodic and stoichiometric cells of 168 atoms, with no surface and no hydrogen of their own. A learned potential cooled each from a melt, at 10 K/ps from 1,900 to 700 K, at no pressure. r²SCAN relaxed the cells to zero pressure, though a cube keeps a shear stress of about 1 GPa, and aged them: it put a vacancy (neutral, and +2) or a proton at each O, or a hydride beside each metal atom, relaxed, undid that and relaxed again, and kept any form that was over 0.04 eV lower with no O–O or metal–metal bond. A wider search can still find lower ones. A sputtered or ALD film isn't made so, and its structure may differ.", "known_errors": "Against PySCF's r²SCAN with all electrons in 11 small molecules, the gradients at In, Ga and Zn were on average 10 to 12% too small with the usual potentials, and 2 to 4% with semicore ones, which free the next s and p shells. With either they were about 4% too small at O, and 3% too large at H. In four cells of amorphous InGaZnO₄, semicore potentials raised In's by 10%, Ga's by 9% and Zn's by 4%. No value here is corrected for that. In five defects' cells with the usual potentials, a cutoff of 600 eV or four k-points moved an element's in r²SCAN by under 1% on average. No larger cell was tried, and no second code has repeated a film.", "lab_check": "Against seven measured couplings of Zn, Ga and O in crystalline oxides and hydroxides, r²SCAN's median miss was 20%, which misses our bar of 15%, LAK's 20% and HSE06's 18%. r²SCAN's were 20 to 26% too small at three Ga, 43% at the one Zn, and up to 17% too large at three O. With semicore potentials, which we tried afterwards, its median miss was 18%. We found none at In or H, or in a film.", "series": "Quadrupole couplings: pairs of H in oxygen vacancies in amorphous InGaZnO₄", "cell": {"name": "cell 8, site 155", "atoms_with_no_defect": "In24 Ga24 Zn24 O96", "side_Å": 12.92, "film's_density_g/cm³": 5.84}, "charge": "0", "hydrogen_is": "two H on metals", "metals_about_the_vacant_site_in_the_perfect_film": "In3Zn", "atoms_within_4_Å_of_the_defect_or_described_below,_by_their_numbers_in_this_cell,_xyz_in_Å": "the vacant site: -0.19 0.94 -1.95; H 167: 0.00 0.00 0.00; H 168: 0.17 0.85 -2.39; Zn 65: -0.96 1.34 0.23; In 23: 1.51 -0.33 -2.27; In 10: 0.45 -1.04 1.59; In 21: -0.83 1.82 -4.02; In 8: -2.33 -0.20 -1.97; O 118: -1.58 -0.19 -4.10; O 108: -2.72 0.40 -0.03; O 115: -2.61 1.88 -2.86; O 160: -0.89 -1.74 -2.21; O 112: 1.67 0.55 2.16; O 89: 1.79 2.33 -0.52; O 104: -1.07 1.50 2.17; O 150: -0.28 3.61 -2.98; O 96: -1.40 3.10 -0.44; O 91: 0.02 -2.88 0.51; Zn 67: 0.39 3.64 -0.98; O 155: 0.94 1.46 -5.17; O 154: 2.46 -1.42 -0.87; O 106: 3.15 0.68 -3.09; O 102: 1.36 -1.67 -3.95; Ga 31: -0.55 -1.80 -4.17; O 142: -1.40 -1.48 2.61; Ga 41: 2.41 1.98 1.16; Zn 68: 3.12 2.42 -1.92; Ga 30: 2.75 1.61 -4.65; O 86: 2.56 3.24 -3.59; Zn 69: -2.46 3.77 -2.06; In 18: -2.73 0.32 2.40; O 90: 2.31 -2.14 1.97; Zn 71: 0.39 1.96 3.27; Ga 46: 1.12 4.32 -3.95; In 15: 2.16 -3.34 0.06; In 12: -1.18 -3.58 -1.30", "about_this_form": ["The film doesn't go back once this defect is undone, so its changes include a lasting rearrangement."], "nuclei": [{"nucleus": "²H of atom 167", "is": "an H on metal", "neighbours_(and_how_many_O_each_metal_has)": "Zn at 1.66 Å (3 O), In at 1.95 Å (4 O); nearest O at 2.75 and 2.78 Å", "C_Q_MHz": {"r²SCAN": 0.048, "LAK": 0.049, "HSE06": 0.05}, "η": {"r²SCAN": 0.65, "LAK": 0.67, "HSE06": 0.64}}, {"nucleus": "²H of atom 168", "is": "an H on metal", "neighbours_(and_how_many_O_each_metal_has)": "In at 1.78 Å (3 O), In at 2.14 Å (5 O); nearest O at 2.66 and 2.81 Å", "C_Q_MHz": {"r²SCAN": 0.058, "LAK": 0.06, "HSE06": 0.06}, "η": {"r²SCAN": 0.15, "LAK": 0.15, "HSE06": 0.16}}, {"nucleus": "¹⁷O of atom 104", "is": "the most changed O within 4 Å", "neighbours_(and_how_many_O_each_metal_has)": "Zn at 1.89 Å (5 O), Zn at 1.95 Å (3 O), In at 2.05 Å (6 O)", "from_the_defect_Å": 2.84, "in_the_perfect_film": "Zn at 1.87 Å (4 O), In at 2.07 Å (6 O), Zn at 2.17 Å (5 O), In at 2.30 Å (6 O)", "moved_from_there_Å": 0.52, "in_the_perfect_film_in_r²SCAN": {"C_Q_MHz": -2.57, "η": 0.57}, "C_Q_MHz": {"r²SCAN": 4.47, "LAK": 4.18, "HSE06": 4.58}, "η": {"r²SCAN": 0.61, "LAK": 0.59, "HSE06": 0.65}}, {"nucleus": "⁶⁷Zn of atom 65", "is": "the nearest metal to an H on metal", "neighbours": "O at 1.94, 1.95 and 2.02 Å; H at 1.66 Å; nearest metal Zn at 2.93 Å", "from_the_defect_Å": 1.66, "in_the_perfect_film": "O at 1.97, 2.04, 2.06, 2.16 and 2.17 Å; nearest metal Zn at 2.86 Å", "moved_from_there_Å": 0.28, "in_the_perfect_film_in_r²SCAN": {"C_Q_MHz": -14.7, "η": 0.72}, "C_Q_MHz": {"r²SCAN": -15.6, "LAK": -16.1, "HSE06": -16.3}, "η": {"r²SCAN": 0.83, "LAK": 0.81, "HSE06": 0.82}}, {"nucleus": "¹¹⁵In of atom 23", "is": "the nearest metal to an H on metal", "neighbours": "O at 2.01, 2.10 and 2.15 Å; H at 1.78 Å; nearest metal Ga at 3.17 Å", "from_the_defect_Å": 1.78, "in_the_perfect_film": "O at 2.00, 2.06, 2.13 and 2.22 Å; nearest metal Ga at 3.20 Å", "moved_from_there_Å": 0.19, "in_the_perfect_film_in_r²SCAN": {"C_Q_MHz": -340, "η": 0.55}, "C_Q_MHz": {"r²SCAN": -316, "LAK": -315, "HSE06": -331}, "η": {"r²SCAN": 0.47, "LAK": 0.47, "HSE06": 0.48}}], "other_atoms_within_4_Å": {"columns": "the atom (and its neighbours), its distance from the defect in Å, C_Q in MHz in the perfect film in r²SCAN, the same here in r²SCAN, LAK and HSE06, and η here in r²SCAN", "rows": ["In 10 (4 O and 1 H, was 6 O) 1.95 206 -207 -205 -218 0.76", "In 21 (5 O and 1 H, was 6 O) 2.14 126 190 188 203 0.48", "In 8 (5 O, was 6 O) 2.42 140 -163 -162 -175 0.58", "O 118 (In2Ga2) 2.66 2.43 1.77 1.70 1.86 0.50", "O 108 (In2Zn2) 2.75 3.76 -3.93 -3.68 -4.23 0.87", "O 115 (In3Zn) 2.76 -1.91 1.57 1.50 1.67 0.54", "O 160 (In2Ga) 2.78 2.89 3.31 3.07 3.54 0.12", "O 112 (In2GaZn, was InGaZn) 2.78 3.48 -2.01 -1.86 -2.13 0.87", "O 89 (GaZn2, was GaZn3) 2.81 -2.44 4.21 3.94 4.33 0.83", "O 150 (InGaZn2) 2.86 3.81 3.85 3.56 4.05 0.16", "O 96 (Zn4) 2.90 3.42 2.89 2.68 3.00 0.46", "O 91 (In4) 2.92 2.69 2.48 2.26 2.70 0.69", "Zn 67 (4 O) 2.94 -14.0 16.5 16.9 16.8 0.30", "O 155 (In2Ga2) 2.94 1.74 2.04 1.84 2.19 0.62", "O 154 (In2Zn) 2.97 5.11 3.91 3.59 4.13 0.93", "O 106 (InGaZn) 3.06 -4.22 -3.66 -3.53 -3.79 0.65", "O 102 (In2GaZn) 3.19 -2.94 -2.74 -2.60 -2.88 0.62", "Ga 31 (5 O) 3.27 -21.9 -21.2 -21.5 -21.9 0.46", "O 142 (In4) 3.32 -1.22 1.93 1.79 2.07 0.69", "Ga 41 (4 O) 3.32 11.1 19.0 19.1 20.0 0.76", "Zn 68 (4 O) 3.38 18.7 21.6 22.1 22.1 0.20", "Ga 30 (5 O) 3.51 -19.4 -19.2 -19.3 -20.0 0.27", "O 86 (Ga2Zn) 3.58 3.82 3.94 3.71 4.07 0.68", "Zn 69 (5 O) 3.64 30.7 29.4 30.2 29.9 0.82", "In 18 (6 O) 3.65 -291 -327 -326 -348 0.69", "O 90 (In4) 3.72 -2.00 -1.25 -1.12 -1.38 0.03", "Zn 71 (5 O, was 4 O) 3.83 25.3 -23.0 -23.3 -23.9 0.58", "Ga 46 (4 O) 3.92 -9.1 -7.6 -7.5 -7.9 0.39", "In 15 (6 O) 3.98 -294 -118 -117 -126 0.86", "In 12 (6 O) 3.99 -240 -194 -193 -202 0.73"]}, "run_times": ["r²SCAN ground state, with core levels and field gradients, in VASP, 2 runs (168 to 169 atoms): 492 to 811 s each on 16 vCPUs (AMD EPYC, Intel Xeon).", "LAK ground state, with core levels and field gradients, in VASP (169 atoms): 838 s on 16 vCPUs (Intel Xeon).", "HSE06 ground state, with core levels and field gradients, in VASP (169 atoms): 3,570 s on 16 vCPUs (Intel Xeon)."]}